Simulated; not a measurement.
{"material": "amorphous SiO₂/largely crystalline HfO₂ with an oxide layer of 75% Dy and 25% Ce", "family": "dipole layers between amorphous silica and largely crystalline hafnia", "design": {"dopant": "Ce", "codopant": "Dy", "share": 75}, "added_cations_1e14_per_cm2": {"Ce": 1.81, "Dy": 5.44}, "method": "Learned potentials made this structure. NEP89 quenched the two films, and PET-MAD relaxed them, and then, with every mass set to 25 u, melted the middle of the stack at 5000 K, held it at 3200 K for 4.5 ps, cooled it to 1400 K in 9 ps and then to 100 K, and relaxed it. r²SCAN in our DFT code at 500 eV (PAW, Γ point, dipole correction) then relaxed it for up to 12 steps, towards 0.12 eV/Å. Atoms tagged 0 stayed where the potentials put them, and those tagged 2 moved as one body. The undoped stacks' and crystalline oxides' values were calculated beforehand in our DFT code, with the same PAW files. A threshold shift is the vacuum step of a blank, which is the same stack with a layer of HfO₂, less this stack's. The learned potential is poor for open 4f shells, so it melted Y in place of Dy, and only the DFT relaxation tells the two apart. There Dy is trivalent, with its 4f electrons held in the core, so their levels are left out of the gap.", "check_against_measurements": "This method missed its check: for six elements, differences between mean shifts were 0.32 V off, where 0.25 was allowed and predicting no change gives 0.44. That supports a large change's direction, and not its size. The other quantities are unchecked. No measured shift was compared for Ce. Measured with Dy alone, in other stacks: about −0.25 V from a 1 nm cap, of which an unknown share reached the interface (Van Elshocht et al., Journal of Vacuum Science and Technology B 27, 209, 2009).", "limits": "There is no silicon channel, gate metal or fixed charge, and the layer was put at the interface by hand. The potentials have no explicit long-range electrostatics. PET-MAD's energies favour large dipoles more than r²SCAN's do, so it probably exaggerates differences between layers. The slab's free faces can set its gap. The melt's height is fixed by an assumed volume for each oxide, which the added thickness mostly repeats.", "note": "This is one small glass. Its step scatters from glass to glass by 0.6 to 1.2 V, depending on the layer, so only the mean of many is a prediction. A state's shares are as our DFT code divides it among the atoms, and another division would give other shares.", "caution": "Some of these results are doubtful; see the notes after them.", "zero_of_the_shifts": "The blank only adds HfO₂ to HfO₂, which should shift nothing, yet its vacuum step lies 0.26 ± 0.05 V from that of the stack with no layer, for an unknown cause. So the zero of these shifts is unsure by about that much, and those from the blank were mostly more negative than the measured ones.", "threshold_shift_of_all_cells_V": {"mean": -0.515, "standard_error": 0.065, "cells": 123, "mean_from_the_stack_with_no_layer": -0.246}, "r2SCAN": {"vacuum_step_hafnia_less_silica_eV": -0.627, "slab_gap_eV": 0.961, "highest_filled_state_shares": {"O": 0.96, "Si": 0.0, "Hf": 0.04, "Dy": 0.0, "Ce": 0.0}, "lowest_empty_state_shares": {"O": 0.04, "Si": 0.0, "Hf": 0.0, "Dy": 0.0, "Ce": 0.96}, "threshold_shift_V": -1.297, "largest_force_left_eV_per_angstrom": 0.254, "dopants": {"Ce": {"effective_coordination_number": 4.13, "oxygen_bond_angstrom": 2.176, "share_of_its_oxygens_on_Si": 0.5, "share_of_its_oxygens_on_Hf": 0.5}, "Dy": {"effective_coordination_number": 5.31, "oxygen_bond_angstrom": 2.272, "share_of_its_oxygens_on_Si": 0.42, "share_of_its_oxygens_on_Hf": 0.5}}, "Si_O_Si_bridges": 41, "oxygens_on_one_Si": 14, "O_O_bonds": 0}, "structure_from_the_learned_potentials": {"cell_angstrom": [10.5, 10.5, 29.0], "elements": "O O O O O Si O Si O O O O Si O Si O Si O Si O O O O Si O Si Si Si O Si O O O Si O Si Si O Si Si O O Si O O Si O Si O O O O O O O Si Si O O O O Si O O O O O O Si O O Si O O O O Hf O Hf Hf Hf Hf O O O O O O O Hf O O O O O O Hf O Hf Hf O O O O O O Hf O O O O Hf O Hf O O O Hf O Hf O O O O Hf O O O O O Hf Hf Hf O O Hf Hf O O Hf O Hf Hf Hf O O O O O Dy Dy Ce O O Dy Dy O Dy O O O Dy O O Ce", "tags": "111010001010100110011111111010010001111111010010001100111010000001000010112111222221212221211121221211112122112121212222221122122212111112112112111111111111111111111", "positions_angstrom": [[4.295, 1.786, 10.05], [2.476, 7.513, 9.603], [5.248, 3.211, 11.975], [7.817, 4.798, 7.896], [0.193, 3.573, 11.912], [1.522, 1.25, 6.145], [5.402, 3.393, 7.639], [4.64, 0.647, 6.276], [4.227, 9.6, 12.194], [2.52, 8.545, 5.325], [4.091, 4.345, 9.743], [1.077, 5.396, 6.626], [5.484, 0.947, 9.368], [9.558, 6.74, 7.857], [8.636, 4.002, 6.739], [9.414, 1.358, 9.477], [1.547, 7.049, 10.866], [3.071, 0.876, 6.031], [10.462, 2.067, 8.498], [0.296, 8.074, 10.918], [9.384, 3.305, 15.972], [7.612, 6.897, 9.608], [2.338, 5.641, 20.297], [0.263, 4.292, 10.451], [1.074, 1.02, 11.542], [0.104, 4.348, 16.152], [3.619, 9.76, 13.76], [1.106, 8.886, 6.042], [6.462, 5.25, 11.12], [4.436, 5.568, 5.644], [0.708, 10.421, 5.582], [0.771, 3.123, 9.456], [4.964, 9.688, 5.642], [10.241, 6.297, 6.437], [1.336, 2.779, 5.539], [4.482, 9.13, 10.648], [4.04, 3.144, 10.865], [7.881, 2.925, 11.447], [6.74, 3.948, 12.041], [8.193, 1.565, 10.556], [2.212, 7.023, 12.341], [9.352, 4.934, 9.958], [2.011, 4.146, 6.172], [5.119, 7.628, 10.483], [1.316, 8.785, 7.669], [4.153, 4.334, 8.123], [2.742, 3.092, 11.793], [5.995, 3.208, 6.114], [0.04, 7.7, 5.659], [4.352, 5.691, 7.264], [1.28, 5.507, 10.447], [1.602, 3.592, 16.26], [7.597, 3.036, 6.009], [9.241, 5.176, 5.77], [3.316, 9.78, 9.678], [1.311, 2.418, 12.258], [6.546, 6.844, 10.846], [9.753, 3.099, 7.48], [6.88, 7.508, 12.317], [5.626, 4.54, 5.25], [3.855, 8.33, 7.564], [4.02, 8.399, 5.934], [4.667, 7.1, 5.198], [5.421, 1.825, 5.51], [1.115, 1.322, 7.69], [5.755, 10.078, 10.252], [2.792, 3.655, 7.525], [5.012, 0.698, 7.86], [2.661, 8.774, 8.586], [3.067, 4.83, 5.13], [1.332, 2.148, 13.875], [8.626, 5.834, 8.825], [4.007, 5.348, 18.066], [5.841, 0.383, 20.202], [2.242, 1.997, 23.869], [9.794, 7.634, 16.834], [4.0, 10.024, 19.547], [5.484, 3.172, 19.464], [7.492, 8.395, 23.442], [2.24, 5.808, 22.347], [0.492, 8.396, 23.445], [0.492, 3.144, 23.444], [7.492, 6.922, 22.054], [9.263, 0.395, 20.142], [0.491, 9.646, 21.86], [4.654, 8.7, 14.494], [0.492, 1.673, 22.054], [5.743, 7.25, 23.868], [0.492, 4.396, 21.862], [3.223, 4.824, 16.306], [9.24, 9.689, 23.815], [6.038, 7.218, 16.357], [6.315, 1.031, 13.361], [0.472, 6.963, 19.08], [9.241, 1.997, 23.868], [7.422, 9.148, 14.884], [3.992, 8.395, 23.445], [7.491, 1.672, 22.054], [5.575, 2.112, 17.767], [5.741, 5.808, 22.346], [9.682, 0.604, 15.28], [7.987, 10.148, 17.466], [1.933, 3.225, 19.463], [2.312, 6.719, 16.269], [2.241, 7.248, 23.87], [5.55, 5.592, 20.288], [5.741, 0.559, 22.344], [9.242, 7.248, 23.87], [5.672, 8.95, 18.64], [7.911, 7.922, 19.287], [3.99, 4.394, 21.863], [0.597, 4.787, 19.707], [7.491, 9.646, 21.858], [1.493, 7.902, 17.633], [3.99, 9.645, 21.861], [2.249, 0.525, 20.124], [2.239, 9.69, 23.818], [2.241, 0.56, 22.345], [0.492, 6.923, 22.055], [9.242, 0.56, 22.343], [5.742, 1.999, 23.869], [5.741, 4.44, 23.82], [7.506, 5.254, 18.267], [9.16, 5.514, 20.222], [7.492, 3.144, 23.445], [3.992, 1.672, 22.055], [4.383, 0.544, 17.799], [3.991, 6.921, 22.058], [7.489, 4.395, 21.861], [2.239, 4.439, 23.821], [7.545, 9.858, 19.541], [9.242, 5.809, 22.345], [7.707, 3.914, 19.741], [0.087, 1.368, 17.686], [9.968, 8.52, 13.933], [9.08, 6.616, 18.403], [3.852, 4.336, 19.82], [9.241, 4.438, 23.818], [9.694, 3.133, 19.829], [9.286, 9.176, 15.665], [5.742, 9.69, 23.817], [0.468, 1.547, 19.595], [8.668, 1.664, 16.776], [3.992, 3.144, 23.446], [1.038, 9.475, 16.419], [6.647, 1.658, 16.063], [10.411, 4.934, 17.699], [7.602, 2.316, 18.42], [6.938, 1.606, 9.513], [0.111, 9.76, 12.142], [5.837, 6.543, 14.35], [6.852, 9.782, 12.817], [3.021, 8.545, 18.665], [2.02, 9.492, 13.779], [5.296, 2.643, 14.435], [5.773, 6.772, 18.499], [3.806, 0.7, 14.543], [5.826, 9.449, 16.42], [6.784, 4.343, 13.61], [8.48, 0.295, 11.557], [0.228, 5.436, 14.991], [1.238, 7.182, 14.234], [4.442, 3.137, 16.5], [4.265, 5.099, 14.678], [1.461, 1.006, 15.593]]}, "structure_after_r2SCAN": {"cell_angstrom": [10.5, 10.5, 29.0], "elements": "O O O O O Si O Si O O O O Si O Si O Si O Si O O O O Si O Si Si Si O Si O O O Si O Si Si O Si Si O O Si O O Si O Si O O O O O O O Si Si O O O O Si O O O O O O Si O O Si O O O O Hf O Hf Hf Hf Hf O O O O O O O Hf O O O O O O Hf O Hf Hf O O O O O O Hf O O O O Hf O Hf O O O Hf O Hf O O O O Hf O O O O O Hf Hf Hf O O Hf Hf O O Hf O Hf Hf Hf O O O O O Dy Dy Ce O O Dy Dy O Dy O O O Dy O O Ce", "tags": "111010001010100110011111111010010001111111010010001100111010000001000010112111222221212221211121221211112122112121212222221122122212111112112112111111111111111111111", "positions_angstrom": [[4.297, 1.772, 10.035], [2.457, 7.516, 9.597], [5.266, 3.249, 11.899], [7.817, 4.798, 7.896], [0.194, 3.473, 11.818], [1.522, 1.25, 6.145], [5.402, 3.393, 7.639], [4.64, 0.647, 6.276], [4.26, 9.573, 12.083], [2.52, 8.545, 5.325], [4.061, 4.347, 9.737], [1.077, 5.396, 6.626], [5.501, 0.962, 9.35], [9.558, 6.74, 7.857], [8.636, 4.002, 6.739], [9.393, 1.366, 9.437], [1.869, 6.902, 10.986], [3.071, 0.876, 6.031], [10.462, 2.067, 8.498], [0.631, 7.838, 11.515], [9.327, 3.253, 15.592], [7.64, 6.937, 9.564], [2.375, 5.54, 19.938], [0.295, 4.297, 10.42], [1.143, 0.97, 11.147], [0.069, 4.271, 15.746], [3.604, 9.734, 13.612], [1.106, 8.886, 6.042], [6.467, 5.235, 10.964], [4.436, 5.568, 5.644], [0.708, 10.421, 5.582], [0.786, 3.162, 9.389], [4.964, 9.688, 5.642], [10.241, 6.297, 6.437], [1.336, 2.779, 5.539], [4.522, 9.123, 10.553], [4.037, 3.134, 10.838], [7.917, 2.96, 11.401], [6.758, 3.978, 11.949], [8.202, 1.589, 10.536], [2.774, 6.742, 12.315], [9.401, 4.993, 9.962], [2.011, 4.146, 6.172], [5.12, 7.618, 10.326], [1.316, 8.785, 7.669], [4.153, 4.334, 8.123], [2.763, 3.017, 11.801], [5.995, 3.208, 6.114], [0.04, 7.7, 5.659], [4.352, 5.691, 7.264], [1.388, 5.439, 10.502], [1.551, 3.463, 15.793], [7.597, 3.036, 6.009], [9.241, 5.176, 5.77], [3.323, 9.79, 9.644], [1.308, 2.287, 12.03], [6.522, 6.838, 10.746], [9.753, 3.099, 7.48], [6.803, 7.474, 12.225], [5.626, 4.54, 5.25], [3.855, 8.33, 7.564], [4.02, 8.399, 5.934], [4.667, 7.1, 5.198], [5.421, 1.825, 5.51], [1.115, 1.322, 7.69], [5.801, 10.061, 10.164], [2.792, 3.655, 7.525], [5.012, 0.698, 7.86], [2.661, 8.774, 8.586], [3.067, 4.83, 5.13], [1.128, 1.749, 13.562], [8.626, 5.834, 8.825], [4.01, 5.296, 17.748], [5.859, 0.326, 19.802], [2.29, 1.893, 23.502], [9.845, 7.503, 16.497], [3.999, 9.857, 19.237], [5.474, 3.048, 19.17], [7.539, 8.291, 23.075], [2.288, 5.704, 21.979], [0.539, 8.292, 23.077], [0.539, 3.04, 23.077], [7.54, 6.818, 21.687], [9.309, 0.285, 19.784], [0.538, 9.542, 21.492], [4.612, 8.688, 14.371], [0.54, 1.569, 21.687], [5.79, 7.146, 23.501], [0.54, 4.292, 21.494], [3.168, 4.703, 16.039], [9.287, 9.585, 23.448], [6.04, 7.119, 16.037], [6.238, 1.035, 13.084], [0.506, 6.818, 18.73], [9.288, 1.893, 23.5], [7.408, 9.191, 14.707], [4.04, 8.291, 23.078], [7.538, 1.568, 21.686], [5.563, 1.928, 17.542], [5.788, 5.704, 21.979], [9.687, 0.556, 15.055], [7.977, 10.109, 17.193], [2.001, 3.145, 19.056], [2.285, 6.611, 15.873], [2.289, 7.144, 23.503], [5.704, 5.411, 19.928], [5.788, 0.455, 21.976], [9.289, 7.144, 23.502], [5.7, 8.784, 18.416], [7.982, 7.832, 18.889], [4.037, 4.29, 21.496], [0.622, 4.685, 19.349], [7.538, 9.542, 21.491], [1.51, 7.773, 17.296], [4.037, 9.541, 21.494], [2.284, 0.429, 19.759], [2.286, 9.586, 23.451], [2.288, 0.456, 21.977], [0.539, 6.819, 21.688], [9.289, 0.456, 21.976], [5.789, 1.895, 23.502], [5.788, 4.336, 23.453], [7.531, 5.149, 17.866], [9.172, 5.413, 19.847], [7.539, 3.04, 23.077], [4.039, 1.568, 21.688], [4.388, 0.334, 17.46], [4.038, 6.817, 21.691], [7.537, 4.291, 21.494], [2.286, 4.335, 23.454], [7.566, 9.74, 19.241], [9.289, 5.705, 21.978], [7.653, 3.872, 19.403], [0.085, 1.378, 17.363], [9.914, 8.546, 13.797], [9.104, 6.485, 18.041], [3.837, 4.208, 19.46], [9.288, 4.334, 23.45], [9.732, 3.044, 19.498], [9.275, 9.148, 15.531], [5.789, 9.586, 23.45], [0.46, 1.456, 19.29], [8.61, 1.657, 16.454], [4.039, 3.04, 23.078], [0.999, 9.454, 16.282], [6.613, 1.633, 15.787], [10.472, 4.82, 17.31], [7.606, 2.25, 18.131], [6.935, 1.644, 9.51], [0.204, 9.849, 12.169], [5.669, 6.448, 14.07], [6.894, 9.779, 12.712], [3.057, 8.386, 18.314], [2.02, 9.398, 13.593], [5.216, 2.601, 14.273], [5.806, 6.627, 18.16], [3.739, 0.701, 14.334], [5.785, 9.324, 16.21], [6.79, 4.412, 13.492], [8.53, 0.319, 11.522], [0.162, 5.361, 14.59], [1.157, 7.108, 13.831], [4.321, 2.965, 16.369], [4.263, 4.829, 14.46], [1.426, 0.983, 15.481]]}, "notes_on_the_results": {"known_limit": "Where our DFT code holds a lanthanide's 4f shell in the core, it uses pslibrary's PAW files with an added f projector. That projector was set by agreement with VASP, so a repeat in VASP isn't wholly independent. "}, "run_times": ["melt and quench of 2 cells with the learned potential PET-MAD, 64 runs (165 atoms): 2,135 to 6,013 s each on 4 vCPUs (AMD EPYC, Intel Xeon).", "r²SCAN relaxation in our DFT code, 128 runs (165 atoms): 300 to 4,334 s each on 16 vCPUs (AMD EPYC, Intel Xeon).", "HSE06 single point in our DFT code, 4 runs (165 atoms): 596 to 1,143 s each on 16 vCPUs (AMD EPYC, Intel Xeon)."]}